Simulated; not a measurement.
{"formula": "SrFeHf2N4", "space_group": "Cmcm", "property": "electric field gradients and quadrupole couplings", "method": {"name": "r²SCAN", "program": "dft", "known_error": "In our tests on 74 crystals, none a known magnet or with a U, 83 quadrupole couplings lay typically 10% from the measured ones, but small ones can be far off, and in four salts with nearly degenerate d orbitals Fe's Mössbauer splittings were mostly 1.6 to 3 times too large."}, "notes": ["The gradients are for atoms at rest. Vzz is the tensor's principal value of largest size. A coupling is the size of eQVzz/h, for the isotope's tabulated quadrupole moment Q (Stone, IAEA, INDC(NDS)-0833, 2021). A site's number counts its element's sites in the structure's order.", "Spin–orbit coupling is left out, which can move the gradients at and beside Hf. In our tests it moved some heavy elements' by next to nothing, and Bi's in Bi₂Se₃ by over half.", "The gradients are those of the magnetic state, whose order, uneven filling of the orbitals or slight distortion can give a site a gradient or an asymmetry that the structure's symmetry forbids. Where it makes a site's atoms differ, the largest is given. An NQR line leaves out the hyperfine field of that order, which would split it.", "The remaining notes are on the crystal's structure and ground state.", "r²SCAN can give a metal moments that are too large, or that the real one lacks, and can choose the wrong order."], "caution": "Some of these results are doubtful; see the notes after them.", "structure": {"cell": {"a": 3.272, "b": 11.15, "c": 11.225}, "sites": [["Sr", "4c", 0, 0.1, 0.25], ["Fe", "4c", 0, 0.831, 0.25], ["Hf", "8f", 0, 0.367, 0.0491], ["N", "4a", 0, 0, 0], ["N", "4c", 0, 0.4236, 0.25], ["N", "8f", 0, 0.2611, 0.6067]], "relaxed_in": "r²SCAN", "starting_structure": "a calculated one from the Alexandria database"}, "values": {"sites": {"Sr": {"Vzz_1e21_V_per_m2": -5.17, "asymmetry": 0.04, "isotope": "87Sr", "quadrupole_coupling_size_MHz": 38.1, "highest_NQR_line_MHz": 6.35}, "Fe": {"Vzz_1e21_V_per_m2": 4.68, "asymmetry": 0.39}, "Hf": {"Vzz_1e21_V_per_m2": 5.99, "asymmetry": 0.91, "isotope": "177Hf", "quadrupole_coupling_size_MHz": 488, "highest_NQR_line_MHz": 95.2}, "N1": {"Vzz_1e21_V_per_m2": -1.52, "asymmetry": 0.18, "Vzz_axis": "at 25° to its shortest bond (to Hf)", "isotope": "14N", "quadrupole_coupling_size_MHz": 0.754, "highest_NQR_line_MHz": 0.599}, "N2": {"Vzz_1e21_V_per_m2": 0.81, "asymmetry": 0.41, "Vzz_axis": "at 39° to its shortest bond (to Fe)", "isotope": "14N", "quadrupole_coupling_size_MHz": 0.401, "highest_NQR_line_MHz": 0.342}, "N3": {"Vzz_1e21_V_per_m2": 0.8, "asymmetry": 0.15, "Vzz_axis": "at 77° to its shortest bond (to Fe)", "isotope": "14N", "quadrupole_coupling_size_MHz": 0.396, "highest_NQR_line_MHz": 0.311}}}, "ground_state": {"method": "r²SCAN", "program": "dft", "energy_above_hull_meV_per_atom": 19, "magnetic_order": "antiferromagnetic"}, "notes_on_the_results": {"notes": ["By Löwdin's projections, N1's p orbital along the axis of Vzz holds 1.45 electrons, and the two across it 1.41 each on average; N2's p orbital along the axis of Vzz holds 1.41 electrons, and the two across it 1.45 each on average; N3's p orbital along the axis of Vzz holds 1.41 electrons, and the two across it 1.44 each on average. These counts move charge from anions to cations, so they compare only between sites with like neighbours, and to about 0.03 electron. In our tests an imbalance of under 0.2 electron followed the gradient poorly.", "At Sr, Fe and Hf, a coarser mesh of k-points may change the gradient by up to a quarter, or by 0.04 × 10²¹ V/m² where it is small.", "Where the asymmetry is near 1, Vzz's sign and axis say little.", "The remaining notes are on the crystal's structure and ground state.", "In its magnetic order, a distortion strains the crystal by up to 0.4% and shifts atoms by up to 0.05 Å, which is averaged out in the structure that is given.", "Without a U, r²SCAN may turn an insulating nitride with moments into a metal: in our tests HSE06 opened a gap of over 0.3 eV in 12 of 40 such metals."]}, "run_times": {"this_property": ["r²SCAN single point with electric field gradients, 2 runs (32 atoms, spin-polarised): 1.8 min (126 k-points) and 4.4 min (240 k-points) on 16 vCPUs (Intel Xeon).", "r²SCAN single point (32 atoms, 320 k-points, spin-polarised): 2.9 min on 16 vCPUs (AMD EPYC).", "Together these used 2.4 vCPU-hours."]}}